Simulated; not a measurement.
{"formula": "CuAl0.633Sc0.367O2", "space_group": "P6_3/mmc", "property": "random alloy", "of": {"alloy": "CuAl1-xScxO2", "x": 0.367}, "method": {"name": "r²SCAN on a special quasirandom cell of 120 atoms, at 0 K and without the entropy of mixing; the gap is HSE06's without spin–orbit coupling, self-consistent on one k-point, plus what a dense mesh adds in the end members, and with degenerate band edges averaged", "program": "The DFT code, and icet 4.0 for the arrangement", "known_error": "In our tests on 80 compounds of Cu or Ag, HSE06 missed the measured gap by 0.35 eV on average, and was usually too narrow; in 15 alloys, mostly of tetrahedral semiconductors, its bowing was 0.2 eV off on average."}, "notes": ["A point with no name holds a band edge of an end member, and in the alloy may lie on a valley's slope.", "The distances are means over each shared site's 6 nearest atoms.", "r²SCAN binds monovalent Cu in oxides too weakly against divalent Cu and the metal, by about 0.1 eV for each Cu atom in our test against measurement. So it makes Cu₂O unstable against CuO and Cu, though the real one is stable.", "Coordinates of k are in the reciprocal axes of the conventional cell."], "structure": {"cell": {"a": 2.984, "c": 11.306}, "sites": [["Cu", "2c", "1/3", "2/3", 0.25], [{"Al": 0.633, "Sc": 0.367}, "2a", 0, 0, 0], ["O", "4f", "1/3", "2/3", 0.087]], "relaxed_in": "r²SCAN", "starting_structure": "one between the relaxed CuAlO2 and CuScO2, both begun in the structure of CuAlO2, which is a measured one from the Crystallography Open Database"}, "values": {"band_gap_eV": 3.55, "band_gap_with_spin_orbit_eV": 3.54, "gap_type": "indirect", "valence_top_at": "H", "conduction_bottom_at": "Γ", "least_direct_gap_eV": 3.88, "gaps_to_the_conduction_edge_at_other_points_eV": {"near k = (0.47, 0, 0)": 3.65}, "bowing_at_this_x_eV": 0.67, "end_members_gaps_in_this_structure_eV": {"CuAlO2": 3.5, "CuScO2": 3.69}, "mixing_energy_meV_per_atom": 43.1, "interaction_parameter_eV_per_shared_site": 0.742, "formation_energy_eV_per_atom": -2.356, "density_g_per_cm3": 4.92, "volume_Å3_per_atom": 10.9, "volume_above_vegards_law_percent": 0.1, "mean_nearest_neighbour_distances_Å": {"Al–O": 1.93, "Sc–O": 2.09}}, "ground_state": {"method": "r²SCAN", "program": "dft", "energy_above_hull_meV_per_atom": 48}, "notes_on_the_results": {"notes": ["The bowing is of the gap from H to Γ, which is 3.50 eV in CuAlO2 and 4.08 in CuScO2.", "Among measured and predicted phases the hull is of CuAlO2 (P6_3/mmc), Sc2O3 (Ia-3), CuO (C2/c) and Cu, and lies 5 meV per atom below the end members in this structure, from which the mixing energy is taken.", "The structure is the supercell's average, in CuAlO2's symmetry, and the atoms lie up to 0.22 Å from its sites. A learned potential took the relaxation's first steps, and DFT finished it.", "The formation energy is relative to fcc Cu, fcc Al, hcp Sc (ferromagnetic in r²SCAN, unlike the real metal; the moments lower that metal by about 40 meV per Sc atom) and O₂ molecules."]}, "run_times": {"this_property": ["r²SCAN single point, 2 runs (8 atoms): 4 s (128 k-points, spin-polarised) and 8 s (676 k-points) on 4 vCPUs.", "r²SCAN relaxation (8 atoms, 128 k-points, 6 steps): 10 s on 4 vCPUs (Intel Xeon Platinum 8488C).", "r²SCAN single point with band energies, 2 runs (8 atoms, 128 k-points): 5 s (bands at 91 k-points) and 6 s (bands at 29 k-points) on 4 vCPUs.", "The learned potential PET-MAD, first guess at the structure, which DFT may not use (8 atoms): 8 s on 4 vCPUs (AMD EPYC).", "r²SCAN single point, 5 runs (8 atoms): from 4 s (120 k-points) to 10 s (576 k-points) on 4 vCPUs (AMD EPYC), summing to 32 s.", "r²SCAN relaxation, 3 runs (8 atoms): from 7 s (72 k-points, 2 steps) to 8 s (72 k-points, 6 steps) on 4 vCPUs (AMD EPYC), summing to 23 s.", "r²SCAN relaxation (120 atoms, 2×2×2 k-mesh, 4 steps): 78 s on 16 vCPUs (AMD EPYC).", "r²SCAN single point with band energies, 4 runs (8 atoms): from 3 s (15 k-points, bands at 4 k-points) to 11 s (98 k-points, bands at 79 k-points) on 4 vCPUs (AMD EPYC), summing to 28 s.", "r²SCAN single point with band energies (120 atoms, 1 k-point, bands at 17 k-points): 2.4 min on 16 vCPUs (AMD EPYC).", "The learned potential PET-MAD, relaxations of the shaken end members, with the choice of their supercell (120 atoms): 66 s on 4 vCPUs (AMD EPYC).", "HSE06 single point with band energies, 4 runs (8 atoms, bands at 4 k-points): from 11 s (128 k-points) to 14 s (98 k-points) on 16 vCPUs (AMD EPYC), summing to 49 s.", "icet and the learned potential PET-MAD, search for a special quasirandom structure, and its relaxation to start DFT from (120 atoms): 61 s on 4 vCPUs (AMD EPYC).", "r²SCAN+SOC single point with band energies, 2 runs (8 atoms, 15 k-points, bands at 4 k-points): 4 to 9 s each on 4 vCPUs (AMD EPYC).", "HSE06 single point with unfolded bands (120 atoms, 1 k-point, bands at 4 k-points): 35 min on 16 vCPUs (AMD EPYC).", "Together these used 11 vCPU-hours.", "Its runs, timed or not, include those on its pure end members."]}}